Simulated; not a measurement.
{"formula": "Y5In2O", "space_group": "Pnma", "property": "Bader charges", "method": {"name": "r²SCAN, with Bader's analysis of the density", "program": "our DFT code", "known_error": "In our tests on over 100 crystals, our DFT code's and VASP's mean charges of an element differed by 0.01 e in the median, and by about 0.3 e at most, in perchlorates, where our DFT code's match a calculation with all the electrons."}, "notes": ["Sites are numbered by element in the order of the structure's list, and are given only where an element's atoms differ by 0.05 e or more.", "A Bader charge is not an oxidation state: in a salt it's usually smaller, and in an alloy it also counts how the atoms share the space.", "Our own script averages the atoms' charges, and gives any maximum of the density on a bond between two like atoms of a non-metal or metalloid to those atoms.", "Electrons between the atoms, as in an electride, count as an atom's unless the density has a maximum there."], "caution": "The crystal's structure or ground state is in some doubt; see the notes after the results.", "structure": {"cell": {"a": 8.686, "b": 6.628, "c": 14.159}, "sites": [["Y", "4a", 0, 0, 0], ["Y", "4c", 0.0526, 0.25, 0.207], ["Y", "4c", 0.2693, 0.25, 0.8752], ["Y", "8d", 0.1309, 0.5037, 0.6001], ["In", "4c", 0.2103, 0.25, 0.4066], ["In", "4c", 0.4322, 0.25, 0.689], ["O", "4c", 0.179, 0.25, 0.0504]], "relaxed_in": "r²SCAN", "starting_structure": "a calculated one from the Alexandria database"}, "values": {"mean_charges_e": {"Y": 1.22, "In": -2.27, "O": -1.57}, "charges_of_unlike_sites_e": {"Y1": 1.42, "Y2": 1.4, "Y3": 1.09, "Y4": 1.09, "In1": -2.22, "In2": -2.32}, "mean_basin_volumes_Å3": {"Y": 20.8, "In": 43.1, "O": 13.6}}, "ground_state": {"method": "r²SCAN", "program": "our DFT code", "energy_above_hull_meV_per_atom": 89, "magnetic_order": "ferromagnetic", "kind_of_order_is_decided_in_this_method": false}, "notes_on_the_results": {"notes": ["The remaining notes are on the crystal's structure and ground state.", "The magnetic order is undecided, since a rougher run with opposed spins, which are slight within the atomic spheres, ended near or below parallel spins and wasn't followed up. DFT often gives a metal weak moments that the real one lacks, so this one's may not be real."]}, "run_times": {"this_property": ["Our DFT code, r²SCAN single point with Bader charges (32 atoms, 120 k-points, spin-polarised): 4.7 min on 16 vCPUs (Intel Xeon)."]}}